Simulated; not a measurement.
{"material": "amorphous Hf₇₂Zr₁₇Ti₁₁ oxide", "family": "amorphous high-κ oxides", "design": {"base": "Hf", "second": "Zr", "second_percent": 17, "third": "Ti", "third_percent": 11, "fourth": null, "fourth_percent": 0, "nitrogen": 0}, "nominal_atomic_percent": {"Hf": 24.0, "O": 66.67, "Ti": 3.67, "Zr": 5.67}, "method": "One cell of this glass, which learned potentials quenched from the melt and DFT then relaxed. One cell's values scatter about the glass's. Springs kept the hot anions from pairing. So fast a quench leaves more disorder than a real glass has, and the composition may really crystallise or unmix. VASP then calculated the cells in r²SCAN+rVV10 at one k-point, without spin. A cell counts as relaxed if no force is over 0.15 eV/Å. A learned potential proposes how the ions follow a strain or a field, and directions in which it slides are pinned. That can leave one cell's modulus a fifth too high. The moduli are Voigt's averages, an upper bound. Neighbours are counted within 1.32 times the cation's usual distance to its three nearest anions, and their means are over the cations. The mean bond length averages each kind of bond's median. The formation energy is from the elements' crystals and molecules, whose runs had their own cutoff and k-meshes, with no correction. The electrons' responses are plain r²SCAN's. The spectrum is of independent electrons on a finer mesh, with the empty bands raised by HSE06's shift. Tauc's line is fitted where α is 30,000 to 200,000 per cm, and no gap is given where it ends well below the cells' lowest transitions. The index is at 633 nm, from ε∞ in a finite field, with that spectrum's dispersion.", "check_against_measurements": {"summary": "Against measurements on dense films and bulk glasses of oxides and oxynitrides, this method's mean error, and its root-mean-square error in a change, were: density 1% low and 5% (45 cases); Young's modulus 18% low and 21% (29 cases); index 1% high and 3% (34 cases); dielectric constant κ 3% low and 37% (76 cases); Tauc gap 13% low and 23% (31 cases, and 1 with no value). Over amorphous materials of all sorts, they were 1% high and 2% for 50 bond lengths, and 1% high and 13% for 53 coordination numbers. No formation energy or thermal conductivity was compared.", "properties": {"density": {"bar": "met", "least_change_taken_as_resolved": "12%"}, "Young's modulus": {"bar": "missed, with an error in a change of 21% (23% among films), against a bar of 11% and 64% for predicting no change", "least_change_taken_as_resolved": "26%"}, "refractive index": {"bar": "missed, with an error in a change of 4.1% among films, against a bar of 3.5% and 19% for predicting no change", "least_change_taken_as_resolved": "7%"}, "dielectric constant κ": {"bar": "missed, with an error in a change of 37% (45% among films), against a bar of 15% and 90% for predicting no change", "least_change_taken_as_resolved": "57%"}, "Tauc gap": {"bar": "missed, with an error in a change of 23%, against a bar of 9% and 39% for predicting no change", "least_change_taken_as_resolved": "26%"}, "mean bond length": {"bar": "missed, with an error in a change of 2.7% among films, against a bar of 2% and 22% for predicting no change", "least_change_taken_as_resolved": "4%"}, "mean coordination number": {"bar": "missed, with an error in a change of 13% (15% among films), against a bar of 10% and 69% for predicting no change", "least_change_taken_as_resolved": "17%"}}}, "atoms_in_the_cell": {"Hf": 24, "O": 66, "Ti": 4, "Zr": 5}, "density_g_per_cm3": 8.333, "youngs_modulus_gpa": 147.025, "mean_coordination": 6.333, "mean_bond_length_angstrom": 2.086, "formation_energy_ev_per_atom": -3.676, "bulk_modulus_gpa": 133.064, "shear_modulus_gpa": 55.867, "failures": [], "structure_from_the_learned_potential": {"cubic_cell_side_angstrom": 10.636, "positions_angstrom": {"Hf": [[6.452, 6.837, 2.643], [6.655, 0.361, 2.722], [9.376, 1.501, 10.482], [8.883, 4.242, 1.681], [3.567, 1.192, 4.031], [9.273, 4.485, 8.777], [3.901, 7.225, 7.15], [4.016, 8.661, 4.072], [4.594, 9.757, 9.99], [0.567, 2.482, 3.123], [3.574, 5.018, 4.69], [7.627, 7.34, 8.377], [7.586, 9.403, 0.217], [8.295, 2.073, 5.814], [1.579, 2.101, 8.972], [10.296, 7.118, 0.444], [6.029, 3.408, 3.55], [6.228, 4.789, 7.13], [3.738, 2.192, 0.782], [9.627, 9.404, 2.973], [3.684, 6.108, 1.056], [6.473, 1.69, 8.6], [8.847, 5.112, 5.052], [1.005, 6.234, 3.271]], "O": [[7.822, 2.969, 7.619], [8.51, 0.142, 1.499], [3.316, 6.149, 9.558], [7.744, 6.014, 6.384], [5.776, 10.163, 0.963], [5.077, 1.754, 2.536], [1.964, 8.091, 3.455], [8.877, 8.192, 9.961], [4.381, 1.313, 5.989], [5.392, 5.337, 3.678], [0.011, 0.513, 3.538], [1.551, 4.565, 4.863], [2.849, 5.428, 2.813], [0.895, 7.781, 9.524], [3.065, 8.74, 0.173], [10.184, 1.505, 6.399], [5.813, 6.147, 0.75], [7.017, 3.79, 5.38], [0.41, 9.351, 1.28], [8.25, 8.543, 6.853], [5.306, 10.362, 4.085], [7.339, 5.328, 8.942], [10.303, 2.741, 9.122], [9.686, 3.218, 4.489], [3.08, 0.608, 10.155], [7.941, 9.97, 4.044], [10.067, 7.385, 2.485], [10.352, 6.439, 4.983], [0.378, 0.492, 9.798], [1.723, 6.712, 7.236], [6.914, 3.698, 1.77], [6.301, 8.656, 9.457], [2.338, 3.13, 10.38], [8.838, 5.726, 0.461], [3.465, 7.057, 5.198], [7.857, 0.512, 9.58], [0.311, 5.245, 9.845], [5.611, 2.06, 10.473], [1.62, 6.841, 1.219], [0.097, 4.573, 2.519], [4.35, 4.152, 0.899], [4.31, 5.12, 6.594], [4.83, 9.002, 6.254], [6.113, 7.921, 4.307], [10.287, 9.06, 4.931], [7.685, 8.345, 1.944], [9.899, 4.263, 6.778], [4.432, 7.615, 2.319], [3.386, 8.922, 8.309], [9.559, 6.531, 8.091], [3.157, 10.166, 2.646], [8.211, 3.296, 10.326], [1.651, 1.915, 4.927], [7.388, 1.863, 3.856], [2.743, 10.122, 5.213], [5.757, 6.816, 7.691], [2.421, 2.127, 2.422], [5.056, 0.302, 8.354], [2.152, 0.59, 7.631], [9.918, 2.41, 1.547], [8.046, 5.477, 3.225], [5.532, 3.556, 8.58], [0.594, 9.332, 7.316], [4.187, 3.158, 4.369], [7.135, 0.622, 6.563], [1.779, 3.454, 7.478]], "Ti": [[2.101, 8.904, 1.785], [1.628, 6.144, 8.964], [3.812, 10.607, 6.899], [0.748, 3.337, 6.054]], "Zr": [[6.17, 4.221, 10.517], [1.596, 9.627, 9.163], [10.346, 7.685, 6.616], [6.829, 9.388, 5.632], [0.732, 0.043, 5.614]]}}, "structure_relaxed_by_dft": {"cubic_cell_side_angstrom": 10.606, "positions_angstrom": {"Hf": [[6.438, 6.835, 2.618], [6.647, 0.352, 2.714], [9.353, 1.506, 10.445], [8.865, 4.232, 1.653], [3.567, 1.206, 4.033], [9.229, 4.456, 8.727], [3.867, 7.186, 7.154], [4.011, 8.647, 4.074], [4.575, 9.687, 9.976], [0.571, 2.483, 3.115], [3.587, 5.022, 4.666], [7.604, 7.305, 8.377], [7.568, 9.409, 0.194], [8.272, 2.056, 5.798], [1.571, 2.078, 8.939], [10.272, 7.082, 0.419], [6.025, 3.406, 3.527], [6.204, 4.785, 7.099], [3.727, 2.172, 0.783], [9.608, 9.382, 2.967], [3.653, 6.112, 1.044], [6.446, 1.677, 8.552], [8.811, 5.082, 5.026], [0.995, 6.238, 3.269]], "O": [[7.807, 2.972, 7.595], [8.486, 0.174, 1.49], [3.297, 6.117, 9.48], [7.75, 6.004, 6.384], [5.756, 10.155, 0.951], [5.077, 1.754, 2.527], [1.949, 8.105, 3.446], [8.863, 8.185, 9.94], [4.392, 1.321, 5.993], [5.383, 5.336, 3.66], [0.058, 0.496, 3.514], [1.555, 4.561, 4.844], [2.842, 5.44, 2.807], [0.908, 7.695, 9.473], [3.072, 8.638, 0.183], [10.147, 1.481, 6.376], [5.781, 6.148, 0.739], [7.005, 3.792, 5.364], [0.421, 9.307, 1.226], [8.223, 8.52, 6.858], [5.298, 10.334, 4.082], [7.302, 5.302, 8.914], [10.277, 2.728, 9.07], [9.661, 3.194, 4.465], [3.055, 0.565, 10.149], [7.941, 9.967, 4.063], [10.022, 7.38, 2.474], [10.313, 6.411, 4.968], [0.369, 0.486, 9.765], [1.706, 6.659, 7.195], [6.898, 3.68, 1.744], [6.282, 8.621, 9.431], [2.333, 3.11, 10.347], [8.766, 5.739, 0.462], [3.442, 7.048, 5.189], [7.828, 0.517, 9.544], [0.279, 5.196, 9.856], [5.59, 2.068, 10.434], [1.604, 6.81, 1.226], [0.089, 4.581, 2.517], [4.321, 4.149, 0.903], [4.282, 5.112, 6.582], [4.808, 8.971, 6.247], [6.107, 7.901, 4.299], [10.255, 9.026, 4.924], [7.645, 8.39, 1.962], [9.876, 4.247, 6.737], [4.423, 7.6, 2.323], [3.362, 8.895, 8.291], [9.532, 6.492, 8.103], [3.169, 10.17, 2.627], [8.205, 3.288, 10.296], [1.66, 1.915, 4.924], [7.368, 1.862, 3.856], [2.75, 10.099, 5.192], [5.74, 6.802, 7.665], [2.429, 2.135, 2.427], [5.028, 0.284, 8.358], [2.138, 0.583, 7.596], [9.923, 2.408, 1.529], [8.006, 5.455, 3.201], [5.5, 3.541, 8.53], [0.588, 9.285, 7.309], [4.194, 3.158, 4.37], [7.095, 0.63, 6.571], [1.777, 3.481, 7.48]], "Ti": [[2.112, 8.907, 1.785], [1.603, 6.034, 8.904], [3.812, 10.572, 6.891], [0.772, 3.345, 6.036]], "Zr": [[6.136, 4.206, 10.48], [1.566, 9.563, 9.16], [10.286, 7.655, 6.597], [6.807, 9.356, 5.627], [0.743, 0.032, 5.609]]}}, "run_times": ["melt and quench on the learned potential PET-MAD-S 1.6 (with VASP's single points, to correct its pressure), 6 runs (99 to 102 atoms): 5,157 to 6,714 s each on 4 vCPUs (AMD EPYC).", "r²SCAN+rVV10 relaxation in VASP, 6 runs (99 to 102 atoms): 468 to 1,798 s each on 16 vCPUs (AMD EPYC).", "r²SCAN response to a field in VASP, 4 runs (99 to 102 atoms): 1,265 to 2,575 s each on 16 vCPUs (AMD EPYC, Intel Xeon).", "r²SCAN+rVV10 force constants in VASP, 4 runs (99 to 102 atoms): 853 to 1,504 s each on 16 vCPUs (AMD EPYC).", "r²SCAN+rVV10 elastic constants in VASP, 6 runs (99 to 102 atoms): 1,027 to 1,794 s each on 16 vCPUs (AMD EPYC, Intel Xeon).", "HSE06 levels in VASP, 4 runs (99 to 102 atoms): 214 to 394 s each on 16 vCPUs (AMD EPYC, Intel Xeon).", "r²SCAN optical spectrum in VASP, 4 runs (99 to 102 atoms): 653 to 1,142 s each on 16 vCPUs (AMD EPYC)."]}